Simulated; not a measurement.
{"formula": "AcCl3", "space_group": "P6_3/m", "property": "band gap under pressure", "method": {"name": "r²SCAN+rVV10, from cells of slightly less and more volume with the shape and atoms relaxed, at 0 K", "program": "dft", "known_error": "In our tests of r²SCAN on nine mostly stiff crystals without moments, the gap's dE/d ln V was on average 1.0 eV from the measured one and its dE/dP 7 meV per GPa, though a soft crystal's error per GPa can be many times that."}, "notes": ["The slopes leave out spin–orbit coupling, which can change them.", "The remaining notes are on the crystal's structure and ground state.", "The gap of a halide in r²SCAN+rVV10 is typically 25 to 35% too narrow, by our tests."], "caution": "Some of these results are doubtful; see the notes after them.", "structure": {"cell": {"a": 7.615, "c": 4.553}, "sites": [["Ac", "2c", "1/3", "2/3", 0.25], ["Cl", "6h", 0.3861, 0.0867, 0.25]], "relaxed_in": "r²SCAN+rVV10", "starting_structure": "a measured one from the Crystallography Open Database"}, "values": {"gap_slope_with_pressure_meV_per_GPa": -11.6, "gap_slope_with_log_volume_eV": 0.36, "least_direct_gap_slope_with_log_volume_eV": 0.99, "hydrostatic_bulk_modulus_GPa": 30.9}, "ground_state": {"method": "r²SCAN+rVV10", "program": "dft", "energy_above_hull_meV_per_atom": 0, "band_gap_eV": 5.55, "band_gap_with_spin_orbit_eV": 5.5, "magnetic_order": "none"}, "notes_on_the_results": {"notes": ["With 2% less and more volume (steps of 0.02 in ln V), and the shape and atoms relaxed, the pressure changes by +0.64 and −0.60 GPa, which is a bulk modulus of 30.9 GPa. Each 1% of volume changes a by 0.45% and c by 0.10%.", "The r²SCAN+rVV10 gap changes by −9 meV when squeezed and by +5 meV when stretched, so dE/d ln V is 0.36 eV and dE/dP is −11.6 meV per GPa. The two sides differ, so that slope is rough.", "The least direct gap changes by −22 meV when squeezed and by +18 meV when stretched, so its dE/d ln V is 0.99 eV and its dE/dP is −31.9 meV per GPa.", "A slope of under 1 eV in the volume is within the method's error, so even its sign is unsure.", "The remaining notes are on the crystal's structure and ground state.", "Learned potentials relaxed some other structures of this formula and put them higher, and DFT didn't calculate them, so one may still be lower."]}, "run_times": {"this_property": ["r²SCAN+rVV10 relaxation in a fixed cell, 5 runs (8 atoms, 200 k-points): from 9 s (1 step) to 22 s (3 steps) on 16 vCPUs (AMD EPYC), summing to 80 s.", "r²SCAN+rVV10 single point with band energies, 3 runs (8 atoms, 45 k-points, bands at 37 k-points): 18 to 20 s each on 4 vCPUs (AMD EPYC), summing to 57 s.", "Together these used 25 vCPU-minutes."]}}